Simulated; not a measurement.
{"formula": "TaRu3", "space_group": "I4/mmm", "property": "shifts of the vibrations at Γ with pressure", "method": {"name": "harmonic modes at Γ, from force constants by perturbation theory in r²SCAN, in cells with 2% less and more volume, with the shape and atoms relaxed", "program": "The DFT code, with our own scripts for the modes and their slopes", "known_error": "In our only test on a metal, Sb, the slope was nearly twice the measured one, while in 14 insulators without moments, half of 62 measured slopes, all under 10 cm⁻¹ per GPa, were met within 0.4."}, "notes": ["A Grüneisen parameter is −d ln ν/d ln V, and a slope is that times the frequency over the bulk modulus, both at zero pressure and 0 K.", "In our tests, two codes' Grüneisen parameters differed by up to 0.15 for lines above 170 cm⁻¹, and mostly by up to 0.4 for those from 90 to 150, and none under 90 was compared. For a line near 90 cm⁻¹ that pressure softens fast, they were −5.9 and −4.4.", "In our tests on 20 non-magnetic metals in r²SCAN, 1.5 times the k-points along each axis changed the highest line's Grüneisen parameter by 3% or less in 18, and by 10 and 14% in the other two.", "The k-points can move a metal's low modes far: in our tests a denser mesh raised one by half in one metal, and made a large imaginary one real in another.", "The values leave out spin–orbit coupling."], "caution": "Some of these results are doubtful; see the notes after them.", "structure": {"cell": {"a": 3.856, "c": 15.658}, "sites": [["Ta", "4e", 0, 0, 0.1196], ["Ru", "4c", 0, 0.5, 0], ["Ru", "4d", 0, 0.5, 0.25], ["Ru", "4e", 0, 0, 0.3716]], "relaxed_in": "r²SCAN", "starting_structure": "a calculated one from the Alexandria database"}, "values": {"highest_mode_slope_cm-1_per_GPa": 1.8, "highest_mode_gruneisen_parameter": 2.44, "least_gruneisen_parameter_of_modes_from_50_cm-1": 2.01, "modes": [{"frequency_cm-1": 103, "symmetry": "Eg", "allowed_in": "Raman", "gruneisen_parameter": 2.6, "slope_cm-1_per_GPa": 0.9, "kinetic_energy_and_motion": "Ta 86%"}, {"frequency_cm-1": 115, "symmetry": "Eu", "allowed_in": "infrared", "gruneisen_parameter": 3.3, "slope_cm-1_per_GPa": 1.3, "kinetic_energy_and_motion": "Ru 80%, Ta 20%"}, {"frequency_cm-1": 130, "symmetry": "A1g", "allowed_in": "Raman", "gruneisen_parameter": 2.3, "slope_cm-1_per_GPa": 1.0, "kinetic_energy_and_motion": "Ta 98%"}, {"frequency_cm-1": 133, "symmetry": "A2u", "allowed_in": "infrared", "gruneisen_parameter": 2.5, "slope_cm-1_per_GPa": 1.1, "kinetic_energy_and_motion": "Ta 56%, Ru 44%"}, {"frequency_cm-1": 138, "symmetry": "Eu", "allowed_in": "infrared", "gruneisen_parameter": 2.1, "slope_cm-1_per_GPa": 1.0, "kinetic_energy_and_motion": "Ru 74%, Ta 26%"}, {"frequency_cm-1": 144, "symmetry": "Eg", "allowed_in": "Raman", "gruneisen_parameter": 3.4, "slope_cm-1_per_GPa": 1.7, "kinetic_energy_and_motion": "Ru 100%"}, {"frequency_cm-1": 162, "symmetry": "Eu", "allowed_in": "infrared", "gruneisen_parameter": 2.9, "slope_cm-1_per_GPa": 1.6, "kinetic_energy_and_motion": "Ru 93%"}, {"frequency_cm-1": 166, "symmetry": "B1g", "allowed_in": "Raman", "gruneisen_parameter": 2.3, "slope_cm-1_per_GPa": 1.3, "kinetic_energy_and_motion": "Ru 100%"}, {"frequency_cm-1": 174, "symmetry": "B2u", "allowed_in": "neither Raman nor infrared", "gruneisen_parameter": 2.01, "slope_cm-1_per_GPa": 1.2, "kinetic_energy_and_motion": "Ru 100%"}, {"frequency_cm-1": 187, "symmetry": "A2u", "allowed_in": "infrared", "gruneisen_parameter": 2.37, "slope_cm-1_per_GPa": 1.5, "kinetic_energy_and_motion": "Ru 100%"}, {"frequency_cm-1": 196, "symmetry": "Eg", "allowed_in": "Raman", "gruneisen_parameter": 3.01, "slope_cm-1_per_GPa": 2.0, "kinetic_energy_and_motion": "Ru 86%"}, {"frequency_cm-1": 198, "symmetry": "A1g", "allowed_in": "Raman", "gruneisen_parameter": 2.03, "slope_cm-1_per_GPa": 1.4, "kinetic_energy_and_motion": "Ru 98%"}, {"frequency_cm-1": 203, "symmetry": "Eu", "allowed_in": "infrared", "gruneisen_parameter": 2.61, "slope_cm-1_per_GPa": 1.8, "kinetic_energy_and_motion": "Ru 91%"}, {"frequency_cm-1": 217, "symmetry": "A2u", "allowed_in": "infrared", "gruneisen_parameter": 2.44, "slope_cm-1_per_GPa": 1.8, "kinetic_energy_and_motion": "Ru 93%"}], "bulk_modulus_GPa": 294, "percent_change_of_axes_for_1_percent_of_volume": {"a": 0.31, "c": 0.38}}, "ground_state": {"method": "r²SCAN", "program": "dft", "energy_above_hull_meV_per_atom": 83, "magnetic_order": "none"}, "notes_on_the_results": {"notes": ["If it's really a metal, free electrons largely hide the infrared lines.", "A separate calculation of its harmonic spectrum, by frozen waves, found no imaginary mode at its own wavevectors.", "The remaining notes are on the crystal's structure and ground state.", "Another structure of this formula, one from the Materials Project in space group Pm-3m, lies 18 meV per atom below the crystal."]}, "run_times": {"this_property": ["r²SCAN relaxation in a fixed cell, 5 runs (8 atoms, 800 k-points): from 6 s (1 step) to 39 s (3 steps) on 16 vCPUs (Intel Xeon), summing to 99 s.", "r²SCAN DFPT Γ-point phonons with their ground state, 3 runs (8 atoms, 800 k-points): 25 to 30 min each on 16 vCPUs (Intel Xeon), summing to 82 min.", "Together these used 22 vCPU-hours."]}}